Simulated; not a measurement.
{"formula": "Zr2Ru5B2Sb", "space_group": "P4/mbm", "property": "Mössbauer parameters", "of": {"nucleus": "99Ru"}, "method": {"name": "r²SCAN", "program": "dft", "known_error": "In our tests its isomer shifts missed 11 measured ones by 0.06 mm/s on average, of a range of 1.9."}, "notes": ["The parameters are for atoms at rest. Velocities are for the γ ray of 89.4 keV. The coupling is eQVzz, for the excited level's tabulated quadrupole moment Q of +231 mb (Stone, IAEA, INDC(NDS)-0833, 2021). A site's number counts its element's sites in the structure's order.", "The isomer shift is against Ru metal, from the density at the nucleus by a straight line that is fitted to the measured shifts of 11 sites. Four of those are complex ions, which we calculated in salts of our own choice. We haven't compared this nucleus's calculated couplings with measured ones.", "Spin–orbit coupling is left out, which can move the gradients at and beside Sb. In our tests it moved some heavy elements' by next to nothing, and Bi's in Bi₂Se₃ by over half."], "values": {"sites": {"Ru1": {"isomer_shift_mm_per_s": -0.14, "quadrupole_coupling_mm_per_s": 0.58, "Vzz_1e21_V_per_m2": 7.53, "asymmetry": 0.42, "Vzz_axis": "along c"}, "Ru2": {"isomer_shift_mm_per_s": -0.37, "quadrupole_coupling_mm_per_s": 0.35, "Vzz_1e21_V_per_m2": 4.53, "asymmetry": 0.42, "Vzz_axis": "along c"}}, "mean_isomer_shift_mm_per_s": -0.32}, "structure": {"cell": {"a": 9.47, "c": 3.099}, "sites": [["Zr", "4g", 0.1753, 0.6753, 0], ["Ru", "2c", 0, 0.5, 0.5], ["Ru", "8j", 0.0706, 0.2201, 0.5], ["B", "4g", 0.3793, 0.8793, 0], ["Sb", "2a", 0, 0, 0]], "relaxed_in": "r²SCAN", "starting_structure": "a guess, made by putting other elements into another crystal's structure, and relaxing or resizing it with learned potentials"}, "ground_state": {"method": "r²SCAN", "program": "dft", "energy_above_hull_meV_per_atom": 0, "magnetic_order": "none"}, "notes_on_the_results": {"notes": ["At Ru2, a coarser mesh of k-points changes the quadrupole coupling by 0.02 mm/s.", "By Löwdin's projections, Ru1's d orbitals hold 7.25 electrons, and dxy + dx²−y² − (dxz + dyz)/2 − dz² is +0.12, with z along the axis of Vzz; Ru2's d orbitals hold 7.43 electrons, and dxy + dx²−y² − (dxz + dyz)/2 − dz² is +0.08, with z along the axis of Vzz. These counts move charge from anions to cations, so they compare only between sites with like neighbours, and to about 0.03 electron. A positive imbalance makes Vzz more positive, but uneven p orbitals, which aren't counted, often outweigh it."]}, "run_times": {"this_property": ["r²SCAN single point with electric field gradients, 2 runs (20 atoms): 12 s (324 k-points) and 13 s (650 k-points) on 16 vCPUs (AMD EPYC).", "r²SCAN single point (20 atoms, 324 k-points): 27 s on 16 vCPUs (Intel Xeon).", "Together these used 14 vCPU-minutes."]}}